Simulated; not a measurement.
{"formula": "SrScOsO6", "space_group": "P312", "property": "orbital make-up of the electronic states", "method": {"name": "r²SCAN, with Löwdin's projections of the states", "program": "our DFT code", "known_error": "In our tests on 61 crystals, our DFT code and VASP agreed within 0.05 eV on a centre and 1 point on a share nine times in ten, but another choice of orbitals often changes a share by 10 to 60% of itself, and typically moves a centre by 0.1 eV, or by 0.3 for an early metal's d and 0.7 for a metal's p."}, "notes": ["Our DFT code projects the states on free atoms' orbitals, made orthogonal by Löwdin's method, and our own script averages over energy, so counts and shares are approximate.", "A shell's centre is the mean energy of the middle 80% of its filled states, over all its element's atoms, and its marks are the means around their 10% and 90% points. Its count includes its share of the bonds, so a formally empty shell has one too.", "What a shell has below the lowest energy that is counted, as in the 2s bands of N, O and F, is left out, so its count can be short.", "Energies are from the valence-band top, and states are counted down to −12 eV. A shell may have gaps between its marks, so its centre is a mean and needn't be a level. Weight in a distant band can pull a mark far out, and the centre too.", "The shares of the highest filled and the lowest empty state are means over any states that are degenerate with them. Those within 0.3 eV can differ, since a flatter band nearby can outweigh that state.", "The rest of the states lies in shells that aren't named, such as most elements' outer s, or in no orbital, as between the atoms. Most metals' empty p shells aren't projected on, so their neighbours' counts and shares take in part of that weight.", "The empty d shell of Sr is projected on for the shares, and not for the counts.", "The d shells of Sr and Sc are wide enough to take in part of the neighbours' states, so their weight in the filled states can be too high.", "These states are calculated without spin–orbit coupling, which would split Os 5d, and could mix or swap the make-up of the band edges.", "The remaining notes are on the crystal's structure and ground state.", "The magnetic orders were compared without spin–orbit coupling, which is strong on Os, and can change which is lowest.", "r²SCAN can choose the wrong magnetic order, or give one to a crystal that really has none."], "caution": "The crystal's structure or ground state is in some doubt; see the notes after the results.", "values": {"filled_shells": {"Sc 3d": {"electrons_per_atom": 1.2, "centre_eV": -3.97, "lower_mark_eV": -6.7, "upper_mark_eV": -2.1}, "Os 5d": {"electrons_per_atom": 4.8, "centre_eV": -6.44, "lower_mark_eV": -7.1, "upper_mark_eV": -2.5}, "O 2p": {"electrons_per_atom": 4.9, "centre_eV": -3.57, "lower_mark_eV": -6.6, "upper_mark_eV": -2.0}}, "shares_within_0.3_eV_of_the_valence_band_top_percent": {"O 2p": 46, "Os 5d": 45, "Sc 3d": 3, "Sr 4d": 3, "the rest": 3}, "shares_within_0.3_eV_of_the_conduction_band_bottom_percent": {"O 2p": 47, "Os 5d": 45, "Sr 4d": 2, "Sc 3d": 2, "the rest": 3}, "shares_of_the_highest_filled_state_percent": {"O 2p": 48, "Os 5d": 44, "Sc 3d": 3, "Sr 4d": 2, "the rest": 2}, "shares_of_the_lowest_empty_state_percent": {"Os 5d": 48, "O 2p": 43, "Sr 4d": 4, "Sc 3d": 2, "the rest": 4}, "other_spins_edge_below_the_valence_band_top_eV": 1.58, "other_spins_edge_above_the_conduction_band_bottom_eV": 0.25, "top_and_bottom_have_opposite_spins": false}, "structure": {"cell": {"a": 5.299, "c": 5.277}, "sites": [["Sr", "1a", 0, 0, 0], ["Sc", "1d", "1/3", "2/3", 0.5], ["Os", "1f", "2/3", "1/3", 0.5], ["O", "6l", 0.388, 0.029, 0.7028]], "relaxed_in": "r²SCAN", "starting_structure": "a calculated one from the Alexandria database"}, "ground_state": {"method": "r²SCAN", "program": "our DFT code", "energy_above_hull_meV_per_atom": 47, "magnetic_order": "ferromagnetic", "kind_of_order_is_decided_in_this_method": false}, "notes_on_the_results": {"notes": ["The remaining notes are on the crystal's structure and ground state.", "The magnetic order is undecided, since the lowest states are too close to rank with confidence.", "A distortion to a lower symmetry strains the crystal by up to 0.9% and shifts atoms by up to 0.03 Å, which is averaged out in the structure that is given.", "Without a U, the gap in r²SCAN of a compound with moments on an open d shell can be several times too narrow."]}, "run_times": {"this_property": ["Our DFT code, r²SCAN single point with density of states, 2 runs (9 atoms, 448 k-points, 1,584-point k-mesh for the density of states, spin-polarised): 2.0 to 2.2 min each on 16 vCPUs (Intel Xeon).", "Of these, the runs added for the analysis of the shells (methods run: r²SCAN) used 35 vCPU-minutes.", "Of these, the runs added for the analysis of the band edges (methods run: r²SCAN) used 32 vCPU-minutes.", "A calculation may also rest on runs that weren't added for it."]}}